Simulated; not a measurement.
{"formula": "YUO4", "space_group": "R-3m", "property": "refractive index and optical absorption", "method": {"name": "r²SCAN+U by independent particles, moved to HSE06's gap, without excitons, local fields, phonons or spin–orbit coupling", "program": "dft", "known_error": "We have no test on magnets, and in our tests on 54 other crystals with direct gaps over 1.2 eV, it missed the refractive index measured below the gap by 3% on average."}, "notes": ["In a magnet one shift for all transitions is crude, and those within an ion's own shell, which colour many such crystals, are missing. Its magnetic order, with its orbitals, has less symmetry than the given structure, and so adds to any difference between polarisations. Domains, or warmth, would average that part out. With uranium, spin–orbit coupling could lower the edge by anything from almost nothing to about 1.2 eV, and no value from this spectrum is corrected for that. If p, d or f levels of uranium form a band edge, spin–orbit coupling mixes them, which can brighten a weak or forbidden transition, though not one that parity forbids, and can shrink the spread between polarisations. r²SCAN+U misplaces the f levels of uranium, so the transitions from or to them are unreliable.", "Spin–orbit coupling, which is left out, splits a partly filled f shell, and may change the gap and this spectrum markedly.", "The onsets share the error of HSE06's gap. We have no test on such magnets, and in our tests on four magnetic dioxides of actinides HSE06 missed the measured gap by 0.3 eV on average.", "The remaining notes are on the crystal's structure and ground state.", "The ground state's moments on uranium are the spins alone, without the orbital moments that spin–orbit coupling brings. The real moments on uranium, and their order, may be quite different, or they may vanish.", "An order of f orbitals can distort a crystal far more here than it really does.", "In our tests on UO₂, CeO₂ and CeF₃, the gap in r²SCAN+U was about 1 to 3 eV too narrow (against the measured gaps in Chen and Kaltsoyannis, J. Phys. Chem. C 126, 11426, 2022; Lukens et al., Chemical Science, 2023; and Itoh et al., Journal of Luminescence, 2009).", "With spin–orbit coupling a gap in r²SCAN+U is usually too narrow, so it needn't be nearer the real one than the gap without.", "r²SCAN+U can choose the wrong magnetic order, or give one to a crystal that really has none."], "caution": "Some of these results are doubtful; see the notes after them.", "values": {"refractive_index_at_long_wavelengths": 2.18, "electronic_permittivity": 4.74, "refractive_index_at_589_nm": 2.24, "refractive_index_at_589_nm_by_polarisation": {"across c": 2.22, "along c": 2.28}, "birefringence_at_long_wavelengths": 0.113, "birefringence_at_589_nm": 0.109, "abbe_number": 20, "onset_of_direct_absorption_at_1_per_μm_eV": 2.95, "onset_above_band_gap_eV": 0.24, "onset_of_direct_absorption_at_10_per_μm_eV": 4.91, "direct_absorption_at_589_nm_per_μm": 0, "efficiency_of_an_ideal_solar_cell_0.5_μm_thick_by_direct_absorption_percent": 4.6}, "structure": {"cell": {"a": 3.866, "c": 17.867}, "sites": [["Y", "3a", 0, 0, 0], ["U", "3b", 0, 0, 0.5], ["O", "6c", 0, 0, 0.1312], ["O", "6c", 0, 0, 0.3808]], "relaxed_in": "r²SCAN+U (U = 1 eV on uranium)", "starting_structure": "a calculated one from the Alexandria database"}, "ground_state": {"method": "r²SCAN+U", "program": "dft", "energy_above_hull_meV_per_atom": 0, "magnetic_order": "antiferromagnetic"}, "notes_on_the_results": {"notes": ["Every transition is moved up by 1.35 eV, which makes the least direct gap 2.86 eV, as in HSE06. The band gap in HSE06 is 2.71 eV, and without phonons nothing is absorbed between the two.", "The transition across r²SCAN+U's least direct gap is forbidden or nearly so: its Kane energy 2|p|²/m is under 0.01 eV. No transition at that point up to 3.0 eV higher has a mean Kane energy of 1 eV.", "Some polarisation reaches 1 per μm at 2.91 eV, and at 4.84 eV all of them do, a spread of 1.94 eV. By axis, it is first reached at 2.93 eV across c and 4.75 eV along c. In between, the strongest absorption falls back to 1.6 per μm, at 4.51 eV.", "Up to 10 eV, the mean ε₂, smoothed by 0.1 eV, has peaks of 0.57 at 3.1 eV, 0.73 at 3.9 eV, 4.7 at 5.9 eV and 4.5 at 9.7 eV.", "Sunlight (AM1.5G) offers 3.9 mA/cm² above the band gap of 2.71 eV, of which a film 500 nm thick on a mirror, with no reflection at its front, absorbs 2.1 by direct transitions. With only the radiative loss of a perfect absorber with that gap, a film's efficiency would be 4.6%.", "The order of its spins splits polarisations that the given structure makes alike, so the spread of the onsets is unsure, and the birefringence may owe something to that order.", "The remaining notes are on the crystal's structure and ground state.", "An order of the f orbitals strains the crystal by up to 1.8% and shifts atoms by up to 0.01 Å, which is averaged out in the structure that is given."]}, "run_times": {"this_property": ["HSE06 single point with band energies, 2 runs (12 atoms, 56 k-points, bands at 5 k-points, spin-polarised): 5.9 to 6.8 min each on 16 vCPUs.", "PBEsol+U single point, 2 runs (12 atoms, 16 k-points, spin-polarised): 14 to 23 s each on 4 vCPUs (Intel Xeon).", "PBEsol+U search for the lowest filling of the orbitals (12 atoms, 16 k-points, spin-polarised, light settings): 92 s on 4 vCPUs (Intel Xeon).", "r²SCAN+U single point with independent-particle optics, 2 runs (12 atoms, 270 k-points, spin-polarised): 86 s (1 k-point for the optics, 52 empty bands) and 7.7 min (69 empty bands, k·p interpolation between the k-points) on 16 vCPUs.", "Together these used 6.0 vCPU-hours."]}}